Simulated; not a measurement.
{"formula": "Rb3KNa2Bi2", "space_group": "P3m1", "property": "spin–orbit splittings at the band edges", "method": {"name": "r²SCAN with spin–orbit coupling", "program": "dft", "known_error": "In our tests on 11 semiconductors with no atom heavier than tellurium, r²SCAN's split-off energies were typically 5% under the measured ones (in Carrier and Wei, arXiv:cond-mat/0403409), while its gaps are usually too narrow, and its spin splittings have had only one test against measurement (Sakano et al., arXiv:1205.3005)."}, "notes": ["The bands, and so the gap, were made self-consistent with spin–orbit coupling, with no atom moved.", "The remaining notes are on the crystal's structure and ground state.", "Without spin–orbit coupling, the gap in r²SCAN+rVV10 of a compound of Pb, Bi or Po can be far wider than the real one, as it is in PbTe and Bi₂Te₃.", "With spin–orbit coupling a gap in r²SCAN+rVV10 is usually too narrow, so it needn't be nearer the real one than the gap without."], "structure": {"cell": {"a": 5.76, "c": 11.579}, "sites": [["Rb", "1a", 0, 0, 0], ["Rb", "1a", 0, 0, 0.3299], ["Rb", "1b", "1/3", "2/3", 0.503], ["K", "1b", "1/3", "2/3", 0.8302], ["Na", "1c", "2/3", "1/3", 0.1619], ["Na", "1c", "2/3", "1/3", 0.6754], ["Bi", "1a", 0, 0, 0.6708], ["Bi", "1b", "1/3", "2/3", 0.1628]], "relaxed_in": "r²SCAN+rVV10", "starting_structure": "a calculated one from the Open Quantum Materials Database"}, "values": {"r²SCAN_gap_without_the_coupling_eV": 0.35, "r²SCAN_gap_with_the_coupling_eV": 0.0}, "ground_state": {"method": "r²SCAN+rVV10", "program": "dft", "energy_above_hull_meV_per_atom": 3, "magnetic_order": "none"}, "notes_on_the_results": {"notes": ["With the coupling any gap is under 0.05 eV in this functional, so there are no band edges to tell of."]}, "run_times": {"this_property": ["r²SCAN single point, 2 runs (8 atoms): 12 s (36 k-points) and 28 s (196 k-points) on 4 vCPUs (Intel Xeon).", "r²SCAN single point with band energies, 2 runs (8 atoms, 72 k-points): 16 s (bands at 3 k-points) and 40 s (bands at 68 k-points) on 4 vCPUs (Intel Xeon).", "r²SCAN+SOC single point with band energies (8 atoms, 75 k-points, with a search for the band edges over many further k-points): 39 s on 16 vCPUs (Intel Xeon).", "Together these used 17 vCPU-minutes."]}}